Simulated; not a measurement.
{"formula": "Ba2DyReO6", "space_group": "Fm-3m", "property": "magnetic ordering temperature, exchange couplings and magnons", "method": {"name": "r²SCAN linear response, with a classical Monte Carlo", "program": "Our DFT code and UppASD 6.0.2"}, "notes": ["These values belong to the calculated collinear order, which may well not be the real one, and another order would have others.", "The spins are turned slightly, with all the electrons free to relax, and the energy is mapped on E = −Σ J e·e over pairs of unit vectors, so a positive J favours parallel spins.", "The model leaves out anisotropy, which can hold a collinear order against a small gain.", "The Curie–Weiss temperature is much rougher than an ordering temperature, and can have the wrong sign where couplings compete.", "A coupling's neighbours are the number of such pairs that an atom of its first site has, on average.", "The values leave out spin–orbit coupling.", "The remaining notes are on the crystal's structure and ground state.", "Dy is calculated as trivalent, with its 4f electrons held in the core, so their moment and levels are left out. Its PAW file is pslibrary's, regenerated with an added f projector that was set by agreement with VASP.", "Without a U, r²SCAN can turn an insulating oxide or halide with moments into a metal.", "The ground state's values with spin–orbit coupling are our DFT code's without it, plus the changes that VASP finds in r²SCAN, since our DFT code can't add it with our PAW files that hold 4f electrons in the core.", "The magnetic orders were compared without spin–orbit coupling, which is strong on Re, and can change which is lowest.", "r²SCAN can give a metal moments that are too large, or that the real one lacks, and can choose the wrong order."], "caution": "Some of these results are doubtful; see the notes after them.", "values": {"neel_temperature_without_4f_moments_K": null, "mean_field_temperature_without_4f_moments_K": null, "curie_weiss_temperature_without_4f_moments_K": 58, "model_keeps_the_order": false, "magnon_bandwidth_meV": null, "mean_spins_with_what_they_induce_μB": {"Re": 1.88}, "chief_couplings": [{"pair": "Re–Re", "distance_Å": 5.93, "neighbours": 6, "spins": "parallel", "J_meV": 5.72}, {"pair": "Re–Re", "distance_Å": 5.93, "neighbours": 6, "spins": "opposed", "J_meV": 1.97}, {"pair": "Re–Re", "distance_Å": 8.38, "neighbours": 6, "spins": "opposed", "J_meV": -3.37}, {"pair": "Re–Re", "distance_Å": 10.26, "neighbours": 12, "spins": "opposed", "J_meV": 0.08}, {"pair": "Re–Re", "distance_Å": 10.26, "neighbours": 6, "spins": "parallel", "J_meV": -0.08}, {"pair": "Re–Re", "distance_Å": 10.26, "neighbours": 6, "spins": "parallel", "J_meV": 0.02}, {"pair": "Re–Re", "distance_Å": 11.85, "neighbours": 6, "spins": "parallel", "J_meV": -1.9}, {"pair": "Re–Re", "distance_Å": 11.85, "neighbours": 6, "spins": "parallel", "J_meV": -0.34}, {"pair": "Re–Re", "distance_Å": 13.25, "neighbours": 12, "spins": "opposed", "J_meV": -0.37}, {"pair": "Re–Re", "distance_Å": 13.25, "neighbours": 12, "spins": "parallel", "J_meV": 0.31}, {"pair": "Re–Re", "distance_Å": 17.78, "neighbours": 6, "spins": "parallel", "J_meV": 0.48}, {"pair": "Re–Re", "distance_Å": 17.78, "neighbours": 30, "spins": "60% opposed", "J_meV": 0.01}]}, "structure": {"cell": {"a": 8.381}, "sites": [["Ba", "8c", 0.25, 0.25, 0.25], ["Dy", "4a", 0, 0, 0], ["Re", "4b", 0.5, 0.5, 0.5], ["O", "24e", 0.2657, 0, 0]], "relaxed_in": "r²SCAN", "starting_structure": "a calculated one from the Open Quantum Materials Database"}, "ground_state": {"method": "r²SCAN", "program": "our DFT code", "energy_above_hull_meV_per_atom": 0, "magnetic_order_without_4f_moments": "antiferromagnetic"}, "notes_on_the_results": {"notes": ["With all its spins parallel, the crystal lies 9.5 meV per spin above this order in r²SCAN, which is far more than in the model. So its spins don't follow the model, and none of these values can be relied on.", "An oxide or a halide without a gap is often a false metal, whose couplings can be far from the real crystal's.", "In this calculation it is a metal. The 4f spins of Dy are left out, since those electrons are held in the core. So these results are for the other spins alone. In the real crystal the 4f spins couple to those, which can change the order, its temperature and its magnons, most where the other spins' own couplings are weak.", "All of one atom's couplings add up to: Re +36.3 meV. In such a sum each counts as positive where it favours this order. The model fades them out between 12 and 24 Å, and each sum is of the faded ones, though the chief couplings are given whole. Pairs that the crystal's symmetry relates have different couplings in this order, which no Heisenberg model on a rigid lattice would give. The couplings are therefore averaged for all but the magnons, and then add up to: Re +5.44 meV. In the model, parallel spins lie 4.8 meV per spin below this order, with the structure held.", "Cooled in UppASD, the model ends in another collinear order, 9.6 meV per spin below this order. That gain is 77.9% of the cooled state's energy. In that state the Re–Re pairs at 5.93 Å that are opposed in this order have a mean cosine of 0.00, and the Re–Re pairs at 8.38 Å that are opposed in this order have a mean cosine of 0.00.", "In a classical Monte Carlo (UppASD) the cooled state orders at 45 K, against 95 K in mean field. Since that state isn't the collinear order that was calculated, neither of its temperatures is given as a value. Couplings from small turns may not hold so far from the calculated order, so they suggest only that turning some spins would lower it. In one direction its order has next to no stiffness, since its layers or chains are hardly coupled or since couplings cancel, and a lone layer or chain of such spins never quite orders. So the Monte Carlo's figure is only an estimate: the temperature at which the order spreads across the finite sample that was simulated, or across one of its layers. Whether and where the real crystal orders would depend on its anisotropy and on quantum fluctuations, which are left out.", "The response is on a k-mesh of 392 points, with a smearing of 0.1 eV.", "A metal's distant couplings converge slowly. In our test on 142 metals of up to 16 atoms, by the force theorem, a k-mesh 1.5 times as fine, with the couplings faded out by 36 Å, changed the mean-field temperature by a median 1%. It changed those stiffnesses and magnon speeds that we would give as values by a median 3%, and one in ten by over 14%, and it reversed the order's stability against small turns in 9 of the metals.", "The remaining notes are on the crystal's structure and ground state.", "The Re ions lie on a symmetry axis and, by a rough count from the net moment, may have their d level partly filled. Uniform strains that split it led to no clearly lower state, but no run started from a Jahn–Teller distortion that alternates from ion to ion. So r²SCAN could have missed a gap that needs such a distortion, or an order of the orbitals or charges.", "Spin–orbit coupling takes the ground state's density of states at the Fermi level from 0.41 to 0.29 per eV per atom."]}, "run_times": {"this_property": ["Our DFT code, r²SCAN single point with exchange couplings (20 atoms, 392 k-points, spin-polarised): 13 min on 8 vCPUs (Intel Xeon).", "UppASD, classical Heisenberg Monte Carlo temperature scan with the model's ground state and spin waves (2 spins and 380 couplings per cell, supercells of some thousands of spins): 8.9 min on 2 vCPUs (AMD EPYC).", "Together these used 2.0 vCPU-hours."]}}